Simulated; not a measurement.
{"material": "amorphous Si₅₄H₄₆ at 1.643 g/cm³", "family": "covalent amorphous films", "design": {"base": "Si", "second": "H", "second_percent": 46, "third": null, "third_percent": 0, "fourth": null, "fourth_percent": 0, "packing": 80}, "nominal_atomic_percent": {"H": 46.0, "Si": 54.0}, "method": "One cell of this glass, which learned potentials quenched from the melt and DFT then relaxed. One cell's values scatter about the glass's. Springs hindered gas molecules from forming while it was hot, and where there is Si they also hinder any O from bonding to C or H. The density is an input. So fast a quench leaves far more dangling bonds than a real film has, and the composition may really crystallise or unmix. VASP then calculated the cells in r²SCAN+rVV10 at one k-point, without spin. A cell counts as relaxed if no force is over 0.15 eV/Å. A learned potential proposes how the ions follow a strain or a field, and directions in which it slides are pinned. That can leave one cell's modulus a fifth too high. The moduli are Voigt's averages, an upper bound. Neighbours are counted within 0.4 Å of the sum of their covalent radii but not across four-membered rings, and their means are over the atoms other than hydrogen. The mean bond length averages each kind of bond's median, and leaves out bonds to hydrogen. The formation energy is from the elements' crystals and molecules, whose runs had their own cutoff and k-meshes, with no correction. The electrons' responses are plain r²SCAN's. The spectrum is of independent electrons on a finer mesh, with the empty bands raised by HSE06's shift. The index is at 633 nm, from ε∞ in a finite field, with that spectrum's dispersion. A defect's absorption can pull a cell's index below √ε∞.", "check_against_measurements": {"summary": "Against measurements on deposited films, at their measured densities, this method's mean error, and its root-mean-square error in a change, were: Young's modulus 15% high and 31% (9 cases, and 4 with no value); index 31% high and 76% (10 cases, and 7 with no value); dielectric constant κ 4% low and 23% (13 cases, and 1 with no value). Over amorphous materials of all sorts, they were 1% high and 2% for 50 bond lengths, and 1% high and 13% for 53 coordination numbers. The index did no better than predicting no change. No formation energy or thermal conductivity was compared.", "properties": {"Young's modulus": {"bar": "missed, with an error in a change of 31%, against a bar of 22% and 143% for predicting no change", "least_change_taken_as_resolved": "37%"}, "dielectric constant κ": {"bar": "missed, with an error in a change of 23%, against a bar of 15% and 40% for predicting no change", "least_change_taken_as_resolved": "27%"}, "mean bond length": {"bar": "missed, with an error in a change of 2.7% among films, against a bar of 2% and 22% for predicting no change", "least_change_taken_as_resolved": "4%"}, "mean coordination number": {"bar": "missed, with an error in a change of 13% (15% among films), against a bar of 10% and 69% for predicting no change", "least_change_taken_as_resolved": "17%"}}, "failed": {"refractive index": "an error in a change of 76%, against a bar of 3.5% and 18% for predicting no change"}}, "atoms_in_the_cell": {"H": 68, "Si": 80}, "density_g_per_cm3": 1.643, "youngs_modulus_gpa": 35.793, "mean_coordination": 4.0, "mean_bond_length_angstrom": 2.35, "formation_energy_ev_per_atom": 0.172, "pressure_gpa": -0.001, "bulk_modulus_gpa": 22.805, "shear_modulus_gpa": 14.451, "hse06_gap_between_levels_at_gamma_ev": 0.925, "failures": ["It gave no response to a field. Its ε∞ was very uneven or far too large, as a level in the gap can make it, and is left out."], "structure_from_the_learned_potential": {"cubic_cell_side_angstrom": 13.276, "positions_angstrom": {"H": [[13.087, 7.122, 8.566], [0.321, 11.68, 8.679], [2.758, 11.502, 10.431], [4.86, 3.639, 2.936], [9.646, 3.428, 4.566], [3.706, 4.457, 0.027], [7.278, 3.396, 9.229], [7.866, 0.93, 4.282], [10.818, 0.563, 12.174], [9.033, 2.92, 2.295], [3.84, 5.627, 11.562], [0.11, 1.143, 3.924], [11.024, 3.926, 12.057], [11.582, 13.1, 6.072], [11.227, 11.199, 7.495], [2.096, 5.662, 9.623], [4.538, 11.779, 8.692], [1.436, 0.759, 8.806], [5.35, 6.8, 10.26], [11.968, 2.21, 6.627], [4.862, 12.458, 10.93], [8.884, 5.067, 6.15], [11.886, 3.23, 9.885], [0.535, 11.945, 11.18], [2.564, 3.346, 9.902], [7.957, 0.505, 7.528], [8.194, 11.933, 9.056], [4.119, 4.117, 8.222], [8.319, 7.741, 11.803], [12.61, 0.93, 10.613], [3.887, 1.417, 3.619], [9.387, 9.483, 4.1], [4.726, 2.593, 0.201], [1.489, 1.961, 11.754], [0.664, 7.817, 11.732], [11.147, 0.443, 1.574], [7.046, 2.517, 6.419], [11.671, 12.082, 3.248], [3.544, 1.421, 10.686], [3.595, 9.487, 9.213], [1.501, 8.301, 9.413], [8.35, 10.5, 7.138], [9.378, 4.353, 8.565], [9.014, 11.126, 10.847], [6.986, 1.599, 11.303], [5.227, 7.076, 8.038], [10.218, 0.456, 8.345], [1.639, 0.51, 6.391], [13.068, 0.281, 12.888], [9.645, 1.758, 6.399], [2.228, 11.366, 12.768], [2.816, 9.258, 11.274], [0.216, 0.396, 1.651], [12.635, 11.69, 0.864], [2.909, 2.178, 7.553], [10.387, 8.778, 8.596], [8.806, 4.403, 12.653], [10.324, 0.724, 3.81], [11.254, 10.884, 11.676], [11.15, 8.594, 6.745], [6.593, 3.676, 12.207], [7.676, 6.008, 10.236], [8.892, 0.182, 11.043], [2.503, 12.083, 7.788], [10.448, 11.164, 5.232], [9.28, 2.914, 10.476], [13.235, 9.792, 12.826], [5.484, 8.865, 9.007]], "Si": [[6.369, 6.305, 7.452], [0.975, 0.459, 2.918], [10.307, 8.364, 3.696], [2.423, 4.959, 0.57], [9.102, 6.313, 3.218], [4.864, 4.542, 7.002], [9.729, 4.863, 4.941], [10.622, 5.646, 1.552], [1.611, 1.469, 7.52], [2.653, 1.042, 11.812], [9.863, 10.372, 11.792], [10.615, 13.001, 2.755], [1.532, 9.846, 2.247], [2.851, 8.305, 6.443], [7.582, 0.539, 0.915], [13.212, 3.855, 3.085], [4.812, 6.741, 11.641], [11.098, 7.219, 13.177], [3.411, 9.112, 1.061], [3.775, 12.034, 4.548], [7.886, 6.976, 9.12], [7.44, 4.322, 13.245], [6.138, 7.069, 5.272], [1.611, 11.68, 3.776], [0.437, 10.864, 5.625], [9.128, 10.116, 0.69], [7.117, 8.819, 0.46], [3.989, 8.885, 12.098], [6.198, 3.461, 3.577], [6.429, 6.491, 0.064], [8.667, 11.968, 2.028], [7.618, 2.747, 1.809], [0.405, 4.349, 5.338], [12.93, 6.718, 11.761], [11.773, 7.938, 5.561], [6.021, 9.286, 4.459], [3.907, 1.38, 0.483], [2.21, 5.511, 4.306], [1.964, 12.112, 11.516], [4.375, 10.181, 5.872], [1.103, 7.554, 3.192], [3.902, 6.304, 5.703], [0.721, 4.72, 12.292], [9.735, 8.08, 11.498], [2.94, 6.91, 1.716], [2.338, 9.139, 8.529], [12.754, 4.116, 9.06], [7.382, 11.132, 3.829], [10.142, 7.483, 9.292], [6.823, 9.08, 9.61], [12.49, 6.081, 2.912], [6.77, 13.215, 4.493], [5.429, 12.934, 0.728], [5.692, 2.641, 5.801], [6.814, 5.755, 3.522], [7.47, 10.909, 8.269], [5.248, 6.651, 2.06], [12.193, 1.1, 12.026], [13.172, 2.952, 7.098], [12.18, 6.355, 9.466], [11.852, 5.698, 5.188], [5.467, 8.987, 2.194], [2.166, 3.9, 2.585], [6.132, 9.769, 11.788], [12.166, 3.298, 12.792], [5.395, 11.68, 7.483], [1.372, 11.131, 7.778], [1.534, 4.384, 10.142], [8.733, 3.138, 9.119], [12.92, 10.235, 0.93], [5.942, 12.06, 11.883], [2.893, 1.714, 2.555], [9.179, 1.317, 7.732], [5.047, 0.267, 5.985], [11.015, 8.984, 1.506], [0.745, 8.565, 5.334], [5.416, 12.095, 2.876], [11.351, 3.414, 1.7], [7.656, 0.383, 11.841], [11.552, 11.618, 6.108]]}}, "structure_relaxed_by_dft": {"cubic_cell_side_angstrom": 13.276, "positions_angstrom": {"H": [[12.884, 6.973, 8.499], [0.39, 11.69, 8.775], [2.794, 11.743, 10.464], [4.746, 3.623, 3.052], [9.744, 3.489, 4.807], [3.726, 4.38, 13.205], [7.194, 3.544, 9.277], [8.011, 1.008, 4.5], [10.854, 1.04, 11.14], [8.899, 3.108, 2.557], [3.641, 5.791, 11.598], [13.262, 1.335, 3.312], [11.109, 4.071, 11.956], [11.435, 13.111, 6.155], [11.225, 11.159, 7.559], [1.984, 5.577, 9.39], [4.609, 11.687, 8.766], [1.62, 0.786, 8.75], [5.204, 6.958, 10.326], [11.764, 2.023, 6.705], [4.971, 12.603, 11.009], [8.89, 5.257, 6.22], [11.777, 3.088, 9.867], [0.762, 12.035, 11.724], [2.403, 3.242, 9.783], [7.763, 0.508, 8.14], [8.565, 11.573, 8.578], [4.048, 4.164, 8.275], [8.258, 7.819, 11.79], [13.187, 1.061, 10.593], [3.781, 1.443, 3.729], [9.358, 9.397, 4.034], [5.028, 2.745, 0.399], [1.651, 2.132, 12.102], [0.45, 7.898, 11.545], [11.383, 0.182, 1.553], [7.099, 2.628, 6.484], [11.775, 11.809, 3.264], [3.618, 1.672, 10.767], [3.39, 9.06, 9.121], [1.177, 8.098, 9.005], [8.001, 9.921, 6.929], [9.294, 4.426, 8.483], [9.096, 11.111, 10.771], [7.161, 1.628, 11.384], [5.064, 7.172, 8.004], [10.128, 0.484, 8.691], [1.584, 0.465, 6.327], [12.451, 0.18, 12.714], [9.358, 1.522, 6.651], [2.804, 11.552, 12.887], [2.798, 9.431, 11.318], [0.509, 0.151, 1.27], [12.69, 11.551, 0.807], [2.756, 2.331, 7.286], [10.284, 8.645, 8.464], [8.844, 4.499, 12.824], [10.591, 0.573, 3.804], [11.318, 10.822, 11.714], [11.548, 8.801, 6.511], [6.709, 3.644, 12.207], [7.51, 5.999, 10.317], [9.034, 0.145, 11.13], [2.575, 11.974, 7.791], [10.424, 11.101, 5.28], [9.206, 3.276, 10.596], [0.268, 9.565, 13.093], [5.34, 8.939, 9.066]], "Si": [[6.242, 6.382, 7.496], [1.031, 0.506, 2.615], [10.264, 8.29, 3.584], [2.469, 4.937, 0.492], [9.061, 6.22, 3.174], [4.806, 4.589, 7.064], [9.748, 4.964, 5.034], [10.531, 5.507, 1.471], [1.556, 1.467, 7.432], [2.841, 1.248, 11.963], [9.901, 10.357, 11.761], [10.794, 12.815, 2.754], [1.53, 10.032, 2.605], [2.798, 8.385, 6.151], [7.753, 0.586, 1.003], [13.12, 3.639, 2.984], [4.673, 6.853, 11.712], [11.037, 7.146, 13.141], [3.327, 9.165, 1.255], [3.843, 12.185, 4.609], [7.718, 6.973, 9.205], [7.43, 4.355, 0.025], [6.107, 7.075, 5.277], [1.636, 11.99, 3.915], [0.424, 11.013, 5.661], [9.113, 10.122, 0.652], [7.087, 8.821, 0.466], [3.897, 9.018, 12.229], [6.107, 3.446, 3.638], [6.339, 6.495, 0.09], [8.743, 11.945, 2.076], [7.593, 2.801, 1.903], [0.229, 4.132, 5.274], [12.849, 6.692, 11.681], [11.97, 8.079, 5.265], [6.056, 9.31, 4.457], [4.2, 1.517, 0.551], [2.211, 5.117, 4.433], [2.222, 12.284, 11.724], [4.386, 10.228, 5.826], [1.167, 6.799, 3.193], [3.85, 6.278, 5.653], [0.759, 4.755, 12.207], [9.693, 8.062, 11.467], [2.884, 6.899, 1.639], [2.15, 8.971, 8.309], [12.607, 4.007, 9.039], [7.384, 11.178, 3.859], [9.993, 7.411, 9.253], [6.701, 9.086, 9.662], [12.362, 5.898, 2.845], [6.911, 0.003, 4.6], [5.601, 12.991, 0.794], [5.721, 2.691, 5.897], [6.766, 5.722, 3.551], [7.48, 10.675, 8.113], [5.184, 6.642, 2.112], [12.213, 1.243, 11.704], [12.975, 2.807, 7.079], [11.999, 6.228, 9.444], [11.905, 5.783, 5.169], [5.467, 8.957, 2.224], [2.104, 3.822, 2.492], [6.079, 9.829, 11.839], [12.205, 3.362, 12.703], [5.418, 11.642, 7.512], [1.369, 11.108, 7.811], [1.433, 4.338, 10.019], [8.661, 3.294, 9.214], [12.995, 10.122, 1.088], [6.04, 12.128, 11.94], [2.984, 1.717, 2.496], [9.033, 1.284, 8.082], [5.139, 0.303, 6.077], [10.992, 8.927, 1.435], [0.904, 8.82, 4.68], [5.507, 12.269, 2.961], [11.261, 3.239, 1.575], [7.805, 0.393, 11.922], [11.494, 11.625, 6.171]]}}, "run_times": ["melt and quenches on learned NEPs in LAMMPS, and an anneal on PET-MAD-S 1.6, 6 runs (147 to 148 atoms): 6,766 to 7,175 s each on 4 vCPUs (AMD EPYC).", "r²SCAN+rVV10 relaxation in VASP, 6 runs (147 to 148 atoms): 371 to 2,875 s each on 16 vCPUs (AMD EPYC, Intel Xeon).", "r²SCAN response to a field in VASP, with no result, 2 runs: 110 to 171 s each on 16 vCPUs (AMD EPYC).", "r²SCAN+rVV10 elastic constants in VASP, 6 runs (147 to 148 atoms): 719 to 2,923 s each on 16 vCPUs (AMD EPYC, Intel Xeon).", "HSE06 levels in VASP, 4 runs (147 to 148 atoms): 98 to 131 s each on 16 vCPUs (AMD EPYC).", "r²SCAN optical spectrum in VASP, 4 runs (147 to 148 atoms): 444 to 613 s each on 16 vCPUs (AMD EPYC).", "r²SCAN response to a field in VASP, 2 runs (147 to 148 atoms): 1,126 to 1,496 s each on 16 vCPUs (AMD EPYC).", "r²SCAN+rVV10 force constants in VASP, 2 runs (147 to 148 atoms): 491 to 1,116 s each on 16 vCPUs (AMD EPYC)."]}